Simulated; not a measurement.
{"material": "amorphous SiO₂/largely crystalline HfO₂ with an oxide layer of 75% Pb and 25% Th", "family": "dipole layers between amorphous silica and largely crystalline hafnia", "design": {"dopant": "Pb", "codopant": "Th", "share": 25}, "added_cations_1e14_per_cm2": {"Pb": 5.44, "Th": 1.81}, "method": "Learned potentials made this structure. NEP89 quenched the two films, and PET-MAD relaxed them, and then, with every mass set to 25 u, melted the middle of the stack at 5000 K, held it at 3200 K for 4.5 ps, cooled it to 1400 K in 9 ps and then to 100 K, and relaxed it. r²SCAN at 500 eV (PAW, Γ point, dipole correction) then relaxed it for up to 12 steps, towards 0.12 eV/Å. Atoms tagged 0 stayed where the potentials put them, and those tagged 2 moved as one body. The undoped stacks' and crystalline oxides' values were calculated beforehand in the DFT code, with the same PAW files. A threshold shift is the vacuum step of a blank, which is the same stack with a layer of HfO₂, less this stack's.", "check_against_measurements": "This method missed its check: for six elements, differences between mean shifts were 0.32 V off, where 0.25 was allowed and predicting no change gives 0.44. That supports a large change's direction, and not its size. The other quantities are unchecked. No measured shift was compared for Pb. No measured shift was compared for Th.", "limits": "There is no silicon channel, gate metal or fixed charge, and the layer was put at the interface by hand. The potentials have no explicit long-range electrostatics. PET-MAD's energies favour large dipoles more than r²SCAN's do, so it probably exaggerates differences between layers. The slab's free faces can set its gap. The melt's height is fixed by an assumed volume for each oxide, which the added thickness mostly repeats.", "note": "This is one small glass. Its step scatters from glass to glass by 0.6 to 1.2 V, depending on the layer, so only the mean of many is a prediction. A state's shares are as the DFT code divides it among the atoms, and another division would give other shares.", "zero_of_the_shifts": "The blank only adds HfO₂ to HfO₂, which should shift nothing, yet its vacuum step lies 0.26 ± 0.05 V from that of the stack with no layer, for an unknown cause. So the zero of these shifts is unsure by about that much, and those from the blank were mostly more negative than the measured ones.", "threshold_shift_of_all_cells_V": {"mean": -0.705, "standard_error": 0.078, "cells": 128, "mean_from_the_stack_with_no_layer": -0.44}, "r2SCAN": {"vacuum_step_hafnia_less_silica_eV": -0.962, "slab_gap_eV": 3.537, "highest_filled_state_shares": {"Si": 0.01, "O": 0.71, "Hf": 0.03, "Pb": 0.25, "Th": 0.01}, "lowest_empty_state_shares": {"Si": 0.0, "O": 0.46, "Hf": 0.48, "Pb": 0.06, "Th": 0.01}, "threshold_shift_V": -0.286, "largest_force_left_eV_per_angstrom": 0.118, "dopants": {"Pb": {"effective_coordination_number": 3.78, "oxygen_bond_angstrom": 2.365, "share_of_its_oxygens_on_Si": 0.32, "share_of_its_oxygens_on_Hf": 0.77}, "Th": {"effective_coordination_number": 6.01, "oxygen_bond_angstrom": 2.386, "share_of_its_oxygens_on_Si": 0.31, "share_of_its_oxygens_on_Hf": 0.77}}, "Si_O_Si_bridges": 42, "oxygens_on_one_Si": 12, "O_O_bonds": 0}, "structure_from_the_learned_potentials": {"cell_angstrom": [10.5, 10.5, 30.0], "elements": "Si O O O O O O Si O Si O O Si O Si Si O O O O O O O Si O Si Si Si O Si O O Si O Si O O O Si Si O O O O O O Si Si O O O O O O Si Si O O O O O Si Si O O O O Si O Si O Si Hf O O Hf O O Hf Hf Hf O O Hf O O Hf O O O O O O Hf Hf O O Hf O O O O O O O O Hf O O Hf O O Hf Hf O O Hf O O O O O O Hf O Hf O O O Hf O O O Hf Hf Hf Hf O O O O O Hf Hf O Pb Pb O O O Pb Pb O O Pb O O Th O Pb Th O", "tags": "111010101010111010011001010101100011111010010110000111001101001101000001211112221112221121212212111211121112221221221211222121111212212121212222111111111111111111", "positions_angstrom": [[4.983, 5.405, 11.853], [1.409, 1.512, 12.193], [0.48, 6.828, 15.878], [4.388, 4.452, 6.293], [2.823, 8.879, 12.258], [7.135, 4.186, 6.226], [1.698, 4.044, 11.631], [8.097, 5.47, 6.602], [6.641, 2.353, 12.49], [2.338, 1.19, 6.038], [6.168, 1.527, 10.021], [5.652, 2.505, 7.67], [5.438, 7.907, 9.852], [7.754, 6.182, 10.369], [9.351, 9.269, 12.76], [0.326, 8.301, 8.662], [6.902, 8.566, 10.093], [5.387, 7.601, 8.271], [7.51, 8.94, 7.204], [4.406, 0.356, 12.624], [5.403, 8.501, 12.948], [2.685, 3.723, 8.005], [7.8, 0.941, 7.795], [1.953, 5.368, 12.525], [9.202, 10.196, 5.649], [6.319, 2.853, 10.988], [0.176, 9.542, 5.98], [0.925, 5.273, 15.582], [9.549, 5.746, 5.901], [1.809, 2.546, 11.031], [8.63, 8.064, 11.937], [5.148, 8.707, 6.009], [6.307, 1.23, 8.442], [0.181, 9.492, 7.594], [1.5, 8.268, 11.493], [6.106, 5.464, 12.966], [9.414, 8.148, 9.442], [5.04, 6.578, 10.695], [7.411, 4.974, 9.336], [5.132, 10.328, 6.265], [9.144, 8.749, 14.274], [1.743, 5.409, 6.065], [5.978, 4.854, 8.507], [1.344, 6.686, 11.762], [0.517, 6.892, 7.872], [3.157, 2.12, 10.125], [5.484, 8.893, 14.557], [0.481, 6.482, 6.298], [0.49, 7.967, 5.512], [2.345, 2.781, 5.58], [3.814, 0.568, 5.72], [4.514, 9.116, 10.418], [1.405, 8.543, 9.882], [1.189, 5.176, 13.931], [2.765, 4.144, 6.435], [6.256, 7.944, 6.94], [7.566, 3.656, 10.266], [6.354, 10.283, 14.719], [8.501, 5.274, 8.177], [5.092, 3.938, 11.099], [6.557, 0.323, 5.602], [7.849, 10.387, 6.533], [4.386, 9.373, 12.004], [0.449, 9.141, 12.382], [1.267, 0.123, 5.408], [0.888, 2.522, 9.66], [5.297, 0.058, 7.891], [2.272, 2.344, 8.751], [1.971, 1.234, 7.621], [5.749, 4.013, 7.116], [7.004, 6.656, 6.322], [8.225, 7.731, 10.417], [9.956, 2.259, 24.157], [1.429, 9.416, 15.681], [6.141, 8.601, 18.314], [9.974, 5.076, 20.938], [2.018, 0.294, 20.922], [3.558, 4.008, 24.584], [2.116, 7.507, 23.062], [4.707, 5.756, 24.15], [5.056, 2.098, 20.49], [8.436, 9.374, 19.522], [9.458, 0.132, 16.604], [9.955, 5.758, 24.165], [5.956, 5.757, 22.565], [5.998, 0.506, 24.531], [1.19, 2.106, 20.126], [10.062, 3.478, 19.751], [8.807, 7.51, 24.592], [7.228, 5.302, 16.165], [8.81, 0.515, 24.592], [4.789, 0.012, 20.191], [8.808, 4.007, 24.587], [4.705, 9.254, 24.155], [3.216, 9.113, 20.272], [0.706, 9.252, 22.58], [8.487, 2.476, 17.797], [6.645, 3.741, 17.278], [7.952, 4.103, 20.97], [0.75, 4.01, 24.53], [1.971, 9.024, 18.735], [4.908, 4.243, 20.662], [6.484, 2.413, 15.704], [3.234, 9.255, 22.768], [7.261, 7.455, 21.0], [8.71, 7.874, 17.147], [10.054, 8.74, 15.969], [8.486, 2.26, 22.768], [0.75, 0.508, 24.53], [7.372, 7.509, 23.058], [9.959, 0.957, 20.213], [3.558, 7.506, 24.582], [9.957, 9.258, 24.167], [5.91, 6.008, 20.458], [8.485, 9.261, 22.781], [3.23, 5.757, 22.766], [8.395, 2.269, 19.929], [0.713, 2.258, 22.574], [3.807, 1.922, 14.544], [1.964, 7.757, 21.037], [0.704, 5.761, 22.578], [3.237, 2.256, 22.773], [5.999, 4.013, 24.53], [6.97, 7.1, 17.243], [3.559, 0.505, 24.586], [6.567, 9.255, 20.214], [1.578, 4.068, 20.977], [6.4, 2.474, 19.103], [0.528, 1.525, 14.854], [7.373, 0.51, 23.064], [10.012, 6.717, 20.02], [8.484, 5.76, 22.777], [5.998, 7.503, 24.526], [5.687, 1.568, 14.05], [7.37, 4.01, 23.058], [10.23, 2.119, 16.695], [4.705, 2.257, 24.162], [7.198, 0.735, 20.93], [5.959, 2.263, 22.58], [3.261, 2.439, 19.644], [0.749, 7.509, 24.54], [5.959, 9.253, 22.573], [2.12, 4.006, 23.057], [2.122, 0.506, 23.059], [10.402, 4.054, 15.977], [3.101, 4.81, 19.404], [7.261, 0.234, 17.086], [8.905, 0.27, 12.547], [1.045, 1.97, 18.096], [3.546, 5.564, 12.611], [7.79, 6.086, 14.068], [3.097, 2.95, 16.611], [6.693, 5.624, 18.663], [4.681, 7.588, 20.293], [9.766, 2.207, 13.023], [2.329, 5.058, 16.356], [4.756, 4.045, 17.448], [10.434, 9.004, 20.211], [3.982, 9.231, 15.063], [2.771, 7.89, 16.7], [2.305, 0.276, 14.05], [6.232, 7.717, 15.385]]}, "structure_after_r2SCAN": {"cell_angstrom": [10.5, 10.5, 30.0], "elements": "Si O O O O O O Si O Si O O Si O Si Si O O O O O O O Si O Si Si Si O Si O O Si O Si O O O Si Si O O O O O O Si Si O O O O O O Si Si O O O O O Si Si O O O O Si O Si O Si Hf O O Hf O O Hf Hf Hf O O Hf O O Hf O O O O O O Hf Hf O O Hf O O O O O O O O Hf O O Hf O O Hf Hf O O Hf O O O O O O Hf O Hf O O O Hf O O O Hf Hf Hf Hf O O O O O Hf Hf O Pb Pb O O O Pb Pb O O Pb O O Th O Pb Th O", "tags": "111010101010111010011001010101100011111010010110000111001101001101000001211112221112221121212212111211121112221221221211222121111212212121212222111111111111111111", "positions_angstrom": [[4.995, 5.401, 11.83], [1.263, 1.454, 12.069], [0.522, 6.741, 15.967], [4.388, 4.452, 6.293], [2.797, 8.87, 12.203], [7.135, 4.186, 6.226], [1.648, 4.011, 11.673], [8.097, 5.47, 6.602], [6.671, 2.376, 12.45], [2.338, 1.19, 6.038], [6.172, 1.521, 10.016], [5.652, 2.505, 7.67], [5.424, 7.908, 9.847], [7.728, 6.179, 10.352], [9.322, 9.194, 12.782], [0.326, 8.301, 8.662], [6.888, 8.567, 10.094], [5.387, 7.601, 8.271], [7.51, 8.94, 7.204], [4.33, 0.399, 12.492], [5.36, 8.542, 12.84], [2.685, 3.723, 8.005], [7.8, 0.941, 7.795], [1.965, 5.332, 12.558], [9.202, 10.196, 5.649], [6.335, 2.861, 10.955], [0.176, 9.542, 5.98], [0.79, 5.15, 15.598], [9.549, 5.746, 5.901], [1.737, 2.549, 11.002], [8.607, 8.006, 11.938], [5.148, 8.707, 6.009], [6.307, 1.23, 8.442], [0.181, 9.492, 7.594], [1.478, 8.22, 11.49], [6.13, 5.46, 12.924], [9.403, 8.142, 9.433], [5.018, 6.586, 10.687], [7.411, 4.97, 9.328], [5.132, 10.328, 6.265], [9.154, 8.635, 14.291], [1.743, 5.409, 6.065], [5.978, 4.854, 8.507], [1.343, 6.644, 11.788], [0.517, 6.892, 7.872], [3.115, 2.115, 10.141], [5.463, 8.96, 14.435], [0.481, 6.482, 6.298], [0.49, 7.967, 5.512], [2.345, 2.781, 5.58], [3.814, 0.568, 5.72], [4.474, 9.125, 10.335], [1.397, 8.508, 9.882], [1.278, 5.175, 13.998], [2.765, 4.144, 6.435], [6.256, 7.944, 6.94], [7.593, 3.635, 10.224], [6.297, 10.367, 14.552], [8.501, 5.274, 8.177], [5.113, 3.945, 11.046], [6.557, 0.323, 5.602], [7.849, 10.387, 6.533], [4.336, 9.407, 11.912], [0.412, 9.084, 12.366], [1.267, 0.123, 5.408], [0.865, 2.576, 9.606], [5.297, 0.058, 7.891], [2.272, 2.344, 8.751], [1.971, 1.234, 7.621], [5.749, 4.013, 7.116], [7.004, 6.656, 6.322], [8.208, 7.724, 10.408], [9.627, 2.467, 23.891], [1.386, 9.362, 15.492], [5.913, 8.687, 18.048], [9.679, 5.257, 20.668], [1.724, 0.508, 20.658], [3.229, 4.216, 24.317], [1.787, 7.715, 22.796], [4.378, 5.964, 23.884], [4.789, 2.316, 20.26], [8.044, 9.686, 19.236], [9.433, 0.102, 16.534], [9.625, 5.966, 23.899], [5.627, 5.965, 22.299], [5.669, 0.714, 24.265], [0.908, 2.33, 19.905], [9.769, 3.649, 19.469], [8.478, 7.718, 24.326], [7.121, 5.384, 16.044], [8.481, 0.723, 24.325], [4.463, 0.204, 19.873], [8.478, 4.215, 24.321], [4.376, 9.462, 23.889], [2.862, 9.33, 19.995], [0.377, 9.46, 22.314], [8.257, 2.502, 17.589], [6.41, 3.82, 17.08], [7.696, 4.271, 20.734], [0.42, 4.218, 24.264], [1.632, 9.193, 18.433], [4.649, 4.402, 20.415], [6.266, 2.513, 15.55], [2.905, 9.463, 22.502], [6.91, 7.652, 20.733], [8.66, 7.895, 17.162], [10.051, 8.688, 15.991], [8.156, 2.468, 22.502], [0.421, 0.716, 24.264], [7.042, 7.717, 22.792], [9.69, 1.125, 20.016], [3.229, 7.714, 24.316], [9.628, 9.466, 23.901], [5.521, 6.216, 20.211], [8.155, 9.469, 22.515], [2.901, 5.965, 22.5], [8.122, 2.421, 19.725], [0.384, 2.465, 22.308], [3.651, 1.962, 14.381], [1.619, 7.982, 20.767], [0.375, 5.969, 22.312], [2.908, 2.464, 22.507], [5.67, 4.221, 24.264], [6.873, 7.182, 17.107], [3.23, 0.713, 24.32], [6.182, 9.438, 19.965], [1.282, 4.285, 20.698], [6.156, 2.644, 18.892], [0.416, 1.554, 14.745], [7.043, 0.718, 22.797], [9.646, 6.933, 19.826], [8.154, 5.968, 22.511], [5.669, 7.711, 24.26], [5.549, 1.62, 13.923], [7.04, 4.218, 22.792], [10.012, 2.168, 16.513], [4.376, 2.465, 23.896], [6.838, 0.934, 20.705], [5.63, 2.471, 22.314], [2.981, 2.643, 19.367], [0.419, 7.717, 24.274], [5.63, 9.461, 22.307], [1.791, 4.214, 22.791], [1.792, 0.714, 22.793], [10.036, 4.093, 15.708], [2.836, 4.98, 18.935], [7.204, 0.21, 17.004], [8.861, 0.188, 12.586], [0.827, 2.093, 17.883], [3.559, 5.505, 12.591], [7.876, 5.981, 14.004], [3.081, 2.549, 16.694], [6.382, 5.76, 18.482], [4.354, 7.854, 20.022], [9.638, 2.186, 12.91], [1.976, 4.567, 16.538], [4.514, 4.108, 17.247], [10.072, 9.213, 19.928], [3.96, 9.287, 14.966], [2.765, 7.986, 16.565], [2.204, 0.313, 13.924], [6.238, 7.801, 15.248]]}, "run_times": ["melt and quench of 2 cells with the learned potential PET-MAD, 64 runs (162 atoms): 2,107 to 6,017 s each on 4 vCPUs (AMD EPYC, Intel Xeon).", "r²SCAN relaxation, 128 runs (162 atoms): 150 to 1,161 s each on 16 vCPUs (AMD EPYC, Intel Xeon).", "HSE06 single point, 4 runs (162 atoms): 513 to 1,019 s each on 16 vCPUs (AMD EPYC, Intel Xeon)."]}